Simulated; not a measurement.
{"formula": "CaSi2", "space_group": "R-3m", "property": "shifts of the vibrations at Γ with pressure", "method": {"name": "harmonic modes at Γ, from force constants by perturbation theory in r²SCAN, in cells with 2% less and more volume, with the shape and atoms relaxed", "program": "The DFT code, with our own scripts for the modes and their slopes", "known_error": "In our only test on a metal, Sb, the slope was nearly twice the measured one, while in 14 insulators without moments, half of 62 measured slopes, all under 10 cm⁻¹ per GPa, were met within 0.4."}, "notes": ["A Grüneisen parameter is −d ln ν/d ln V, and a slope is that times the frequency over the bulk modulus, both at zero pressure and 0 K.", "In our tests, two codes' Grüneisen parameters differed by up to 0.15 for lines above 170 cm⁻¹, and mostly by up to 0.4 for those from 90 to 150, and none under 90 was compared. For a line near 90 cm⁻¹ that pressure softens fast, they were −5.9 and −4.4.", "In our tests on 20 non-magnetic metals in r²SCAN, 1.5 times the k-points along each axis changed the highest line's Grüneisen parameter by 3% or less in 18, and by 10 and 14% in the other two.", "The k-points can move a metal's low modes far: in our tests a denser mesh raised one by half in one metal, and made a large imaginary one real in another."], "caution": "Some of these results are doubtful; see the notes after them.", "values": {"highest_mode_slope_cm-1_per_GPa": 6.3, "highest_mode_gruneisen_parameter": 0.99, "least_gruneisen_parameter_of_modes_from_50_cm-1": 0.86, "modes": [{"frequency_cm-1": 170, "symmetry": "Eu", "allowed_in": "infrared", "gruneisen_parameter": 1.72, "slope_cm-1_per_GPa": 4.4, "kinetic_energy_and_motion": "Ca 58%, Si 42%"}, {"frequency_cm-1": 270, "symmetry": "A2u", "allowed_in": "infrared", "gruneisen_parameter": 1.85, "slope_cm-1_per_GPa": 7.5, "kinetic_energy_and_motion": "Ca 58%, Si 42%"}, {"frequency_cm-1": 377, "symmetry": "A1g", "allowed_in": "Raman", "gruneisen_parameter": 0.86, "slope_cm-1_per_GPa": 4.9, "kinetic_energy_and_motion": "Si 100%"}, {"frequency_cm-1": 424, "symmetry": "Eg", "allowed_in": "Raman", "gruneisen_parameter": 0.99, "slope_cm-1_per_GPa": 6.3, "kinetic_energy_and_motion": "Si 100%; stretches Si–Si"}], "bulk_modulus_GPa": 67, "percent_change_of_axes_for_1_percent_of_volume": {"a": 0.32, "c": 0.36}}, "structure": {"cell": {"a": 3.837, "c": 15.823}, "sites": [["Ca", "3a", 0, 0, 0], ["Si", "6c", 0, 0, 0.197]], "relaxed_in": "r²SCAN", "starting_structure": "a calculated one from the Materials Project"}, "ground_state": {"method": "r²SCAN", "program": "dft", "energy_above_hull_meV_per_atom": 0, "magnetic_order": "none"}, "notes_on_the_results": {"notes": ["If it's really a metal, free electrons largely hide the infrared lines.", "A separate calculation of its harmonic spectrum, by frozen waves, found no imaginary mode at its own wavevectors."]}, "run_times": {"this_property": ["r²SCAN relaxation in a fixed cell, 5 runs (3 atoms, 4,000 k-points): from 6 s (1 step) to 11 s (3 steps) on 16 vCPUs (AMD EPYC), summing to 40 s.", "r²SCAN DFPT Γ-point phonons with their ground state, 3 runs (3 atoms, 4,000 k-points): 70 to 84 s each on 16 vCPUs (AMD EPYC), summing to 3.8 min.", "Together these used 71 vCPU-minutes."]}}